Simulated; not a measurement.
{"formula": "BaCu2S2", "space_group": "Pnma", "property": "infrared spectrum", "method": {"name": "r²SCAN, from the harmonic vibrations at Γ and the Born charges", "program": "dft", "known_error": "In our tests of r²SCAN on 200 measured infrared and Raman lines of 41 crystals, half of the frequencies were within 1.6% and nine in ten within 7%, soft ones worst, but no intensity was compared with a measurement."}, "notes": ["By symmetry, the optical modes are 10Ag + 5B1g + 10B2g + 5B3g, seen in Raman spectra alone; 9B1u + 4B2u + 9B3u, seen in infrared spectra alone; and 5Au, seen in neither.", "Only a few kinds of bond are examined in naming a mode's motion, so it may also stretch others.", "The lines are at their harmonic, transverse frequencies. Stability away from Γ wasn't calculated. Intensities are areas, averaged over directions and for a mole of the formula as it's written. A relative one has the largest as 100, and is null where symmetry forbids the line. Brackets give the direction of the field that is absorbed. Only the main shares of the kinetic energy are given.", "The remaining notes are on the crystal's structure and ground state.", "A real form can lie above another if it is made at high pressure or temperature. DFT can also misrank two forms, as r²SCAN puts rutile above anatase, and hcp Co above bcc.", "r²SCAN puts Cu's and Ag's filled d levels too high, so such a compound's gap is typically 0.6 to 1.1 eV too narrow, and can close."], "structure": {"cell": {"a": 9.238, "b": 4.026, "c": 10.356}, "sites": [["Ba", "4c", 0.2394, 0.25, 0.1759], ["Cu", "4c", 0.0567, 0.25, 0.8858], ["Cu", "4c", 0.0828, 0.25, 0.4561], ["S", "4c", 0.3433, 0.25, 0.4586], ["S", "4c", 0.4814, 0.25, 0.8332]], "relaxed_in": "r²SCAN", "starting_structure": "a measured one from the Crystallography Open Database"}, "values": {"infrared_active_lines": 22, "strongest_line_cm-1": 204, "its_intensity_km_per_mol": 392, "total_intensity_km_per_mol": 1213, "highest_polar_longitudinal_frequency_cm-1": 278, "lines": [{"frequency_cm-1": 47, "symmetry": "Ag", "relative_intensity": null, "raman_active": true, "kinetic_energy": "Ba 48%, Cu 47%"}, {"frequency_cm-1": 48, "symmetry": "Au", "relative_intensity": null, "raman_active": false, "kinetic_energy": "Cu 74%, Ba 22%"}, {"frequency_cm-1": 64, "symmetry": "B2u (∥ b)", "relative_intensity": 2, "raman_active": false, "kinetic_energy": "Cu 89%"}, {"frequency_cm-1": 65, "symmetry": "B1u (∥ c)", "relative_intensity": 0, "raman_active": false, "kinetic_energy": "Ba 52%, Cu 45%"}, {"frequency_cm-1": 65, "symmetry": "Ag", "relative_intensity": null, "raman_active": true, "kinetic_energy": "Ba 63%, Cu 32%"}, {"frequency_cm-1": 70, "symmetry": "B3g", "relative_intensity": null, "raman_active": true, "kinetic_energy": "Ba 54%, Cu 37%"}, {"frequency_cm-1": 73, "symmetry": "B3u (∥ a)", "relative_intensity": 2, "raman_active": false, "kinetic_energy": "Cu 83%"}, {"frequency_cm-1": 74, "symmetry": "Au", "relative_intensity": null, "raman_active": false, "kinetic_energy": "Cu 59%, Ba 32%"}, {"frequency_cm-1": 77, "symmetry": "B1g", "relative_intensity": null, "raman_active": true, "kinetic_energy": "Ba 91%"}, {"frequency_cm-1": 78, "symmetry": "B1u (∥ c)", "relative_intensity": 0, "raman_active": false, "kinetic_energy": "Cu 93%"}, {"frequency_cm-1": 81, "symmetry": "B2g", "relative_intensity": null, "raman_active": true, "kinetic_energy": "Cu 99%"}, {"frequency_cm-1": 81, "symmetry": "B1g", "relative_intensity": null, "raman_active": true, "kinetic_energy": "Cu 81%, S 16%"}, {"frequency_cm-1": 86, "symmetry": "B3u (∥ a)", "relative_intensity": 2, "raman_active": false, "kinetic_energy": "Cu 61%, Ba 28%"}, {"frequency_cm-1": 86, "symmetry": "B3g", "relative_intensity": null, "raman_active": true, "kinetic_energy": "Cu 80%"}, {"frequency_cm-1": 87, "symmetry": "Ag", "relative_intensity": null, "raman_active": true, "kinetic_energy": "Cu 91%"}, {"frequency_cm-1": 87, "symmetry": "B1g", "relative_intensity": null, "raman_active": true, "kinetic_energy": "Cu 87%"}, {"frequency_cm-1": 89, "symmetry": "B2g", "relative_intensity": null, "raman_active": true, "kinetic_energy": "Cu 72%, Ba 27%"}, {"frequency_cm-1": 96, "symmetry": "B3g", "relative_intensity": null, "raman_active": true, "kinetic_energy": "Cu 57%, Ba 37%"}, {"frequency_cm-1": 97, "symmetry": "Ag", "relative_intensity": null, "raman_active": true, "kinetic_energy": "Cu 60%, Ba 36%"}, {"frequency_cm-1": 98, "symmetry": "B1u (∥ c)", "relative_intensity": 0, "raman_active": false, "kinetic_energy": "Cu 65%, Ba 23%"}, {"frequency_cm-1": 99, "symmetry": "Au", "relative_intensity": null, "raman_active": false, "kinetic_energy": "Cu 50%, Ba 45%"}, {"frequency_cm-1": 102, "symmetry": "B3u (∥ a)", "relative_intensity": 3, "raman_active": false, "kinetic_energy": "Cu 63%, Ba 34%"}, {"frequency_cm-1": 103, "symmetry": "B2g", "relative_intensity": null, "raman_active": true, "kinetic_energy": "Cu 65%, Ba 28%"}, {"frequency_cm-1": 105, "symmetry": "B2u (∥ b)", "relative_intensity": 4, "raman_active": false, "kinetic_energy": "Cu 51%, Ba 43%"}, {"frequency_cm-1": 112, "symmetry": "B2g", "relative_intensity": null, "raman_active": true, "kinetic_energy": "Cu 50%, Ba 48%"}, {"frequency_cm-1": 114, "symmetry": "B3u (∥ a)", "relative_intensity": 19, "raman_active": false, "kinetic_energy": "Cu 66%, Ba 20%"}, {"frequency_cm-1": 116, "symmetry": "B2g", "relative_intensity": null, "raman_active": true, "kinetic_energy": "Cu 63%, Ba 30%"}, {"frequency_cm-1": 118, "symmetry": "Ag", "relative_intensity": null, "raman_active": true, "kinetic_energy": "Cu 57%, Ba 36%"}, {"frequency_cm-1": 122, "symmetry": "B1u (∥ c)", "relative_intensity": 4, "raman_active": false, "kinetic_energy": "Cu 59%, Ba 37%"}, {"frequency_cm-1": 131, "symmetry": "Ag", "relative_intensity": null, "raman_active": true, "kinetic_energy": "Cu 93%"}, {"frequency_cm-1": 132, "symmetry": "B2g", "relative_intensity": null, "raman_active": true, "kinetic_energy": "Ba 63%, Cu 30%"}, {"frequency_cm-1": 136, "symmetry": "B1u (∥ c)", "relative_intensity": 1, "raman_active": false, "kinetic_energy": "Cu 62%, Ba 31%"}, {"frequency_cm-1": 139, "symmetry": "B3u (∥ a)", "relative_intensity": 0, "raman_active": false, "kinetic_energy": "Ba 60%, Cu 38%"}, {"frequency_cm-1": 158, "symmetry": "B3u (∥ a)", "relative_intensity": 61, "raman_active": false, "kinetic_energy": "S 63%, Cu 35%", "motion": "stretches Cu–S"}, {"frequency_cm-1": 160, "symmetry": "B2u (∥ b)", "relative_intensity": 69, "raman_active": false, "kinetic_energy": "S 87%", "motion": "stretches Cu–S"}, {"frequency_cm-1": 161, "symmetry": "B1u (∥ c)", "relative_intensity": 13, "raman_active": false, "kinetic_energy": "S 81%, Cu 16%", "motion": "stretches Cu–S"}, {"frequency_cm-1": 163, "symmetry": "Au", "relative_intensity": null, "raman_active": false, "kinetic_energy": "S 98%", "motion": "stretches Cu–S"}, {"frequency_cm-1": 191, "symmetry": "B2g", "relative_intensity": null, "raman_active": true, "kinetic_energy": "S 90%"}, {"frequency_cm-1": 193, "symmetry": "B1g", "relative_intensity": null, "raman_active": true, "kinetic_energy": "S 83%", "motion": "stretches Cu–S"}, {"frequency_cm-1": 196, "symmetry": "B3g", "relative_intensity": null, "raman_active": true, "kinetic_energy": "S 88%", "motion": "stretches Cu–S"}, {"frequency_cm-1": 199, "symmetry": "Ag", "relative_intensity": null, "raman_active": true, "kinetic_energy": "S 87%"}, {"frequency_cm-1": 204, "symmetry": "B1u (∥ c)", "relative_intensity": 100, "raman_active": false, "kinetic_energy": "S 79%, Cu 15%", "motion": "stretches Cu–S"}, {"frequency_cm-1": 214, "symmetry": "B3u (∥ a)", "relative_intensity": 0, "raman_active": false, "kinetic_energy": "S 89%", "motion": "stretches Cu–S"}, {"frequency_cm-1": 225, "symmetry": "B3u (∥ a)", "relative_intensity": 0, "raman_active": false, "kinetic_energy": "S 97%", "motion": "stretches Cu–S"}, {"frequency_cm-1": 235, "symmetry": "B1u (∥ c)", "relative_intensity": 0, "raman_active": false, "kinetic_energy": "S 95%", "motion": "stretches Cu–S"}, {"frequency_cm-1": 241, "symmetry": "Ag", "relative_intensity": null, "raman_active": true, "kinetic_energy": "S 89%"}, {"frequency_cm-1": 251, "symmetry": "Au", "relative_intensity": null, "raman_active": false, "kinetic_energy": "S 83%, Cu 16%", "motion": "stretches Cu–S"}, {"frequency_cm-1": 253, "symmetry": "B2u (∥ b)", "relative_intensity": 21, "raman_active": false, "kinetic_energy": "S 85%", "motion": "stretches Cu–S"}, {"frequency_cm-1": 256, "symmetry": "B2g", "relative_intensity": null, "raman_active": true, "kinetic_energy": "S 100%"}, {"frequency_cm-1": 260, "symmetry": "Ag", "relative_intensity": null, "raman_active": true, "kinetic_energy": "S 91%", "motion": "stretches Cu–S"}, {"frequency_cm-1": 268, "symmetry": "B1g", "relative_intensity": null, "raman_active": true, "kinetic_energy": "S 84%", "motion": "stretches Cu–S"}, {"frequency_cm-1": 268, "symmetry": "B3g", "relative_intensity": null, "raman_active": true, "kinetic_energy": "S 85%", "motion": "stretches Cu–S"}, {"frequency_cm-1": 272, "symmetry": "B1u (∥ c)", "relative_intensity": 3, "raman_active": false, "kinetic_energy": "S 96%", "motion": "stretches Cu–S"}, {"frequency_cm-1": 274, "symmetry": "B3u (∥ a)", "relative_intensity": 1, "raman_active": false, "kinetic_energy": "S 97%", "motion": "stretches Cu–S"}, {"frequency_cm-1": 275, "symmetry": "B2g", "relative_intensity": null, "raman_active": true, "kinetic_energy": "S 93%", "motion": "stretches Cu–S"}, {"frequency_cm-1": 290, "symmetry": "B2g", "relative_intensity": null, "raman_active": true, "kinetic_energy": "S 93%", "motion": "stretches Cu–S"}, {"frequency_cm-1": 295, "symmetry": "Ag", "relative_intensity": null, "raman_active": true, "kinetic_energy": "S 99%", "motion": "stretches Cu–S"}]}, "ground_state": {"method": "r²SCAN", "program": "dft", "energy_above_hull_meV_per_atom": 9, "magnetic_order": "none"}, "notes_on_the_results": {"notes": ["The Born charges, as means over directions and each element's atoms, are 2.96 for Ba, 0.80 for Cu and −2.28 for S.", "The remaining notes are on the crystal's structure and ground state.", "The crystal lies 9 meV per atom above another structure of this formula, one from our own calculations in space group P2_1/c."]}, "run_times": {"this_property": ["r²SCAN DFPT Γ-point phonons, permittivity and Born charges with their ground state (20 atoms, 72 k-points, 200-point k-mesh for the density and further k-points of its own for the field's response): 10 s on one H100 GPU."]}}